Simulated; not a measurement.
{"material": "amorphous Ge₃₂Se₄₃S₂₅", "nominal_atomic_percent": {"Ge": 32.0, "S": 25.0, "Se": 43.0}, "how_its_cells_were_made": "A learned potential (a NEP) cooled 6 melts of about 100 atoms (starting temperature 1200 K) at 0.7 K/ps, under 0.3 GPa, and another, PET-MAD, annealed them. VASP, in r²SCAN+rVV10 without spin, then relaxed each glass's atoms and volume at 0 K. The melts were cooled under a load, which was chosen to bring six trial glasses near their measured densities. So fast a quench leaves more disorder than a real glass has, and the composition may really crystallise or unmix.", "cell": "Number 5 of 6. One cell's values scatter about the glass's.", "atoms_in_the_cell": {"Ge": 32, "S": 25, "Se": 43}, "structure": {"method": "A learned potential's quench, last relaxed in r²SCAN+rVV10 by our DFT code.", "cubic_cell_side_angstrom": 14.352, "positions_angstrom": {"Ge": [[10.08, 7.66, 1.56], [4.56, 11.73, 0.23], [10.29, 5.75, 8.79], [2.21, 0.5, 0.73], [6.18, 2.1, 5.33], [5.3, 5.65, 11.36], [5.98, 11.25, 11.17], [13.65, 5.32, 3.95], [9.24, 0.37, 0.32], [8.74, 8.85, 7.92], [2.72, 4.56, 10.11], [4.96, 13.94, 10.13], [8.43, 4.04, 11.31], [12.15, 4.41, 11.07], [2.29, 5.84, 2.34], [7.33, 1.04, 12.26], [2.72, 6.83, 7.24], [0.22, 9.66, 7.84], [9.42, 11.02, 3.22], [1.97, 9.58, 1.37], [11.39, 3.3, 3.93], [0.67, 2.48, 12.18], [6.74, 9.04, 10.23], [3.82, 11.19, 3.94], [13.62, 7.29, 1.25], [5.04, 13.42, 6.67], [11.23, 14.3, 2.85], [13.83, 13.48, 13.05], [8.64, 5.6, 3.25], [3.55, 10.32, 7.23], [3.94, 2.61, 3.29], [13.44, 11.05, 10.76]], "S": [[4.28, 13.93, 0.65], [14.31, 9.24, 0.46], [3.76, 13.25, 4.84], [11.86, 6.43, 10.17], [8.19, 2.01, 10.43], [11.69, 6.9, 0.18], [6.71, 4.49, 12.69], [0.46, 13.49, 0.7], [0.7, 5.62, 0.78], [9.0, 9.37, 10.08], [13.55, 7.52, 3.43], [12.09, 10.43, 12.42], [6.02, 1.77, 3.12], [11.53, 1.18, 4.67], [10.5, 3.54, 8.35], [4.05, 9.4, 5.23], [3.22, 5.43, 12.15], [2.1, 2.4, 13.9], [8.22, 6.44, 1.2], [5.46, 11.47, 7.58], [0.67, 12.4, 11.58], [6.43, 11.32, 13.39], [12.87, 3.92, 2.38], [5.83, 7.8, 11.83], [9.32, 3.46, 3.12]], "Se": [[8.91, 13.62, 12.63], [6.44, 8.24, 8.0], [0.21, 9.09, 10.16], [9.72, 9.99, 1.1], [4.98, 1.15, 11.89], [1.9, 2.27, 10.19], [1.55, 11.59, 7.33], [12.51, 12.26, 8.93], [12.27, 4.6, 5.73], [1.63, 11.2, 3.06], [8.11, 5.7, 9.66], [3.47, 7.86, 2.07], [12.48, 3.03, 9.16], [3.9, 0.5, 8.21], [7.53, 3.88, 6.19], [11.44, 1.13, 0.82], [7.66, 10.48, 4.75], [8.98, 10.9, 6.67], [4.93, 4.72, 9.21], [7.17, 13.01, 9.99], [6.79, 5.57, 4.77], [10.26, 7.27, 7.0], [2.0, 1.31, 2.94], [2.78, 10.52, 13.71], [10.34, 7.15, 3.83], [8.93, 13.48, 2.57], [5.47, 10.81, 2.25], [3.45, 8.67, 8.86], [1.57, 5.06, 4.48], [11.33, 11.39, 4.61], [12.59, 12.38, 2.88], [10.41, 3.96, 12.63], [3.78, 11.98, 10.81], [3.93, 2.81, 5.67], [14.12, 4.69, 12.32], [4.16, 4.47, 1.83], [7.12, 0.14, 6.3], [7.67, 2.1, 0.05], [0.59, 7.92, 6.37], [1.18, 5.73, 8.83], [12.29, 10.35, 7.6], [13.08, 1.15, 12.12], [11.8, 12.33, 13.52]]}}, "density": {"method": "The volume that VASP's r²SCAN+rVV10 gave after the learned potential's quench.", "known_error": "It was about 4% under the measured density in 32 chalcogenide glasses and films.", "g_per_cm3": 3.66}, "thermal_conductivity": {"method": "Calculated by the harmonic theory of Allen and Feldman, in r²SCAN+rVV10 without spin, by our plane-wave PAW DFT code. That relaxed the cell's atoms again at its volume, to 0.003 eV/Å, and found its force constants by perturbation theory, at 300 eV and Γ. They were interpolated to 4×4×4 wavevectors, with the long-ranged forces of the Born charges. A mode's diffusivity sums its couplings to the others by the heat flux, and we gave that sum's delta function a Gaussian's standard deviation of 0.5 meV, which is four spacings of the lower half of the modes. The modes have Bose–Einstein statistics, and the structure is frozen at every temperature. Anharmonicity, the long free paths of sound waves, any electrons' heat and a film's interfaces are left out.", "known_error": "It usually reads low, and it failed its check on changes. For about 35 chalcogenide glasses and films at room temperature, it gave a median of about 0.75 of the measured value, and 0.6 to 1.15 for eight in ten. Most bulk selenides read about 0.7, as did Ge₂Sb₂Te₅, the best-measured film, while one laboratory's films and two Te-rich glasses mostly read high. It followed the changes among bulk Ge–Ga–Se glasses, but among like tellurides it did worse than assuming none. Other temperatures are unchecked, and many such glasses soften or crystallise below 600 K.", "at_300_k_w_per_m_k": 0.161, "along_x_y_and_z_at_300_k_w_per_m_k": [0.144, 0.184, 0.156], "by_temperature_w_per_m_k": {"100 K": 0.14, "150 K": 0.151, "200 K": 0.157, "250 K": 0.16, "300 K": 0.161, "400 K": 0.163, "500 K": 0.164, "600 K": 0.165}}, "dielectric_response": {"method": "Perturbation theory in r²SCAN+rVV10 by our DFT code, on one shifted k-point, with the ions' part from the harmonic modes at Γ. One soft mode can dominate that part in a cell.", "known_error": "These weren't checked against measurements, and defect levels in a quenched cell's gap can inflate them. In 99 chalcogenide cells the electronic constant was a median 6% above that of a method in VASP, and the static one 9%.", "electronic_dielectric_constant": 5.76, "static_dielectric_constant": 8.15, "mean_born_charges_e": {"Ge": 2.47, "S": -1.43, "Se": -1.01}}, "run_times": ["r²SCAN+rVV10 relaxation, perturbation theory with a field and Allen–Feldman sums in our DFT code (100 atoms): 809 s on 16 vCPUs (AMD EPYC)."]}